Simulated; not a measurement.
{"fragment": "O2", "formula": "O2", "face": "Mo₅Si₃(110)", "about": "Part of a network of reactions for the thermal atomic layer deposition of Mo5Si3 on itself. The slab was cut from the crystal at rev-vdW-DF2's lattice (a = 9.661, c = 4.905 Å), and is 6.8 Å thick, with its lowest 39% of atoms held and Si outermost. In rev-vdW-DF2 it had the lowest surface energy of 18 endings of 3 low-index faces that aren't polar, each in its smallest cell, at chemical potentials midway between those of the film's equilibria with its two neighbouring solids. In rev-vdW-DF2's tests of this slab with Cl, CO and an adatom, a finer k-mesh than the energies' moved an energy of adsorption by up to 0.01 eV (0.7%), a wider cell (where the site was the same) by 0.010 eV (0.5%), and more held layers by 0.11 eV (5.8%), where the percentages are of those energies' mean size.", "method": "Plane-wave PAW DFT. rev-vdW-DF2 made the structures and vibrations, from starts that learned potentials proposed, and r²SCAN+rVV10, optB88-vdW and RPBE are single points on those structures. optB88-vdW is close kin to rev-vdW-DF2, so their agreement shows little, and RPBE has no dispersion, so it binds large fragments too weakly. A star marks what is adsorbed. Each fragment is alone in its cell on a clean face, where a film that grows is crowded and rough. Energies are electronic, with no zero-point energy unless they say so. The slab is Mo30Si24, with its lowest 21 atoms held, in a cell of 1.01 nm² by 22.5 Å, with a dipole correction. Its k-mesh is 2×2 shifted for structures and 3×3 for energies, which are extrapolated from a Gaussian smearing of 0.2 eV. Each energy had a search for lower electronic states. rev-vdW-DF2's also tested for a magnet, and the other methods have spin only where it found one. Free molecules and solids were relaxed in rev-vdW-DF2 too, in cells and meshes of their own, and each method has one cutoff for them and the slab. Atoms count as bonded within 1.22 times the sum of their covalent radii plus 0.1 Å, and hollows of different stacking aren't told apart. Wavenumbers are with the slab held still, so by the reduced mass the stretch of a bond to one of its atoms is too low, by up to about half where that atom is much the lighter.", "search": "The learned potential PET-MAD relaxed 40 starts, which were made by bringing the free molecule down onto the face, and as that could put its centre on the slab, 24 more that were docked. It then tried 16 changes to the lowest. Another learned potential relaxed 48 more starts. DFT relaxed 3 of the proposed structures.", "known_errors": ["Against 9 binding energies of H, O and small molecules on Ru, Rh and Ir, derived from measurements, the mean absolute error was 0.33 eV (29% of the mean size) in rev-vdW-DF2, 0.49 (43%) in r²SCAN+rVV10, 0.33 (29%) in optB88-vdW and 0.29 (25%) in RPBE. In rev-vdW-DF2, all of them were too strong. RPBE's error is mostly that of NH₃ and two alkanes, which it binds too weakly or not at all. In rev-vdW-DF2, 7 differences between them of over 0.2 eV (0.61 on average) were 25% off, and 100% had the right sign. So rev-vdW-DF2 missed our pass mark (0.2 eV and 25%, with differences under 50% off and 85% right in sign). Trends between faces are barely tested. No measured case had a halogen, a precursor or a large ligand, or was on Mo or a compound.", "A random 75 early fragments were searched again, about three times as hard and from another seed. In rev-vdW-DF2 that found a state over 0.1 eV lower (3% of a mean formation energy) in 6 of them, by at most 0.8 eV. The larger ones among them had had about 50 to 65 starts on PET-MAD, where later ones have 112."], "first_starts_that_became_something_else_on_PET-MAD": {"2 O*": 32}, "adsorption_energy_eV": {"reaction": "O2(g) → O2*", "unpaired_electrons_in_the_gas": 2, "rev-vdW-DF2": -2.79, "r²SCAN+rVV10": -2.76, "optB88-vdW": -2.86, "RPBE": -2.19, "range": "0.67 eV, 25% of their mean size (0.10 eV without RPBE)", "signs": "agree"}, "formation_energy_eV": {"reaction": "2 H2O(g) → O2* + 2 H2(g)", "rev-vdW-DF2": 2.06, "r²SCAN+rVV10": 2.2, "optB88-vdW": 1.91, "RPBE": 2.53, "range": "0.62 eV, 29% of their mean size (0.29 eV without RPBE)", "signs": "agree"}, "desorption": {"about": "Whole, by detailed balance with an ideal gas, assuming that every collision sticks with no barrier, on 15 sites a nm². It may react sooner. The adsorbate's atoms vibrate harmonically on a rigid slab, with imaginary modes and those under 50 cm⁻¹ raised to that, which understates the entropy of what is loosely bound.", "°C": [200, 300, 400], "rev-vdW-DF2_zero_point_change_on_adsorbing_eV": 0.05, "free_energy_of_adsorption_at_10_Pa_eV": {"rev-vdW-DF2": [-1.58, -1.33, -1.09], "r²SCAN+rVV10": [-1.55, -1.31, -1.06], "optB88-vdW": [-1.65, -1.41, -1.16], "RPBE": [-0.98, -0.73, -0.49]}, "log10_rate_constant_per_s": {"rev-vdW-DF2": [-12.6, -7.6, -4.1], "r²SCAN+rVV10": [-12.4, -7.4, -3.9], "optB88-vdW": [-13.5, -8.3, -4.6], "RPBE": [-6.3, -2.3, 0.4], "range": [7.2, 6.0, 5.0], "range_without_RPBE": [1.1, 0.9, 0.7]}}, "in_rev-vdW-DF2": {"bonded": "O to 1 Si (×2)", "bonds_to_the_slab_Å": {"O1–Si(s)": [1.71], "O2–Si(s)": [1.71]}, "own_bonds_Å": {"O1–O2": 1.52}, "bader_charge_e": -1.61, "bader_charges_e": {"O1": -0.81, "O2": -0.81}, "work_function_eV": {"clean": 4.92, "with_it": 5.46}, "largest_move_of_a_slab_atom_Å": 0.09, "wavenumbers_cm-1": "98 158 259 566 592 627", "poses_and_their_eV_above_it_on_the_structures_mesh": [["O to 1 Si (×2)", 0.0], ["O to 1 Mo (×2)", 0.16]], "structure_Å": "O1 0.00 0.00 1.64; O2 -1.11 1.03 1.64; Si(s) 0.25 -0.46 0.01; Si(s) -1.60 1.25 0.01"}, "doubts": ["Some of these results are doubtful; see the notes after them."], "notes_on_the_results": {"doubts": ["In DFT 1 of its 3 starts didn't stay whole, and the lowest of those became 2 O*, so this minimum may be a high and short-lived one, whose energy is no guide to how strongly the face binds it."]}, "run_times": ["a search for a fragment's poses with the learned potential PET-MAD (56 atoms): 302 s on 16 vCPUs (AMD EPYC).", "relaxations with a learned potential, and not DFT (56 atoms): 9 s on one shared H100.", "rev-vdW-DF2 relaxation of a slab, 4 runs (54 to 56 atoms): 20 to 116 s each on 16 vCPUs (AMD EPYC, Intel Xeon).", "rev-vdW-DF2 single point on a slab, with a search for lower electronic states, 3 runs (54 to 56 atoms): 14 to 277 s each on 16 vCPUs (AMD EPYC, Intel Xeon).", "r²SCAN+rVV10 single point on a slab, with a search for lower electronic states, 2 runs (54 to 56 atoms): 105 to 144 s each on 16 vCPUs (AMD EPYC, Intel Xeon).", "optB88-vdW single point on a slab, with a search for lower electronic states, 2 runs (54 to 56 atoms): 19 to 30 s each on 16 vCPUs (AMD EPYC).", "RPBE single point on a slab, with a search for lower electronic states, 2 runs (54 to 56 atoms): 16 to 26 s each on 16 vCPUs (AMD EPYC, Intel Xeon).", "rev-vdW-DF2 force constants of an adsorbate by finite differences in the DFT code (56 atoms): 569 s on 16 vCPUs (Intel Xeon)."]}